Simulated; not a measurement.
{"formula": "Na4ScNp3S8", "space_group": "R-3m", "property": "magnetic ground state among collinear orders", "method": {"name": "r²SCAN", "program": "dft", "known_error": "On compounds of Ce, Yb and the actinides in our tests, it told rightly whether a magnet has a net moment or is an antiferromagnet in 29 of 41, and gave moments to 30 of 43 that have no magnetic order."}, "notes": ["The moments are spins alone, and a site's is that within a sphere whose radius is about 0.4 of its atom's shortest bond.", "A label such as S1 counts that element's sites, in the structure's order.", "The values with spin–orbit coupling rest on a further run, with no atom moved and the spins started along c. All the others leave it out. A small change in an actinide's spin doesn't show that the coupling matters little.", "A partly filled 5f shell has several states in r²SCAN, and a calculation can end in one that is up to 0.1 eV per atom above the lowest, with another gap and another ranking of the magnetic orders.", "The moments on neptunium are the spins alone, without the orbital moment, which opposes the spin and is usually as large or larger. The real moments on neptunium, and their order, may be quite different, or they may vanish.", "r²SCAN puts the filled 5f levels of neptunium too high and the empty ones too low, so the real gap may be much wider than r²SCAN's.", "The ground state's two gaps alone don't show whether spin–orbit coupling has inverted the bands.", "With spin–orbit coupling a gap in r²SCAN is usually too narrow, unless the bands are inverted, so it needn't be nearer the real one than the gap without."], "caution": "Some of these results are doubtful; see the notes after them.", "structure": {"cell": {"a": 8.046, "c": 19.771}, "sites": [["Na", "3a", 0, 0, 0], ["Na", "9e", 0.5, 0, 0], ["Sc", "3b", 0, 0, 0.5], ["Np", "9d", 0.5, 0, 0.5], ["S", "6c", 0, 0, 0.2448], ["S", "18h", 0.1582, 0.8418, 0.5753]], "relaxed_in": "r²SCAN", "starting_structure": "a calculated one from the Alexandria database"}, "values": {"magnetic_order": "ferromagnetic", "kind_of_order_is_decided_in_this_method": false, "net_moment_μB_per_formula_unit": 12.0, "magnetisation_T": 0.38, "site_moments_μB": {"Sc": 0.07, "Np": 3.62, "S1": -0.05}, "with_spin_orbit": {"sizes_of_spin_moments_μB": {"Np": 3.47}, "net_spin_moment_μB_per_formula_unit": 11.63}, "without_it_on_the_same_k_points": {"sizes_of_spin_moments_μB": {"Np": 3.62}, "net_spin_moment_μB_per_formula_unit": 12.0}, "list_of_orders": null}, "ground_state": {"method": "r²SCAN", "program": "dft", "energy_above_hull_meV_per_atom": 14}, "notes_on_the_results": {"notes": ["The magnetic order is undecided, since the lowest states are too close to rank with confidence. One of them has opposed spins and no net moment, and the values are for another.", "This is the lowest state found from eight collinear starts. With the full k-points, and relaxed only where that promised a gain, the best other state lies within 0.1 meV per Np of it. The gap depends on the order: in r²SCAN and on the same k-points, another state, with opposed spins and no net moment, has a gap that is 0.12 eV wider.", "The runs that ranked the magnetic orders may have filled the f orbitals differently, so the energies of the first, rougher runs aren't listed.", "A run with spin–orbit coupling can settle in several states, so it was started both afresh and from the saved density of a run without the coupling. The start from the density gives the values with the coupling, since it ended 11 meV per Np atom below the fresh start, which had a gap of 0.07 eV. These starts can't rule out a still lower state. Each run that read the density was on the DFT code, and its time includes a repeat of the run that saved it."]}}